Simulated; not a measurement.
{"formula": "KB5O7(OH)2", "space_group": "P2_1/c", "property": "Bader charges", "method": {"name": "r²SCAN, with Bader's analysis of the density", "program": "our DFT code", "known_error": "In our tests on over 100 crystals, our DFT code's and VASP's mean charges of an element differed by 0.01 e in the median, and by about 0.3 e at most, in perchlorates, where our DFT code's match a calculation with all the electrons."}, "notes": ["Sites are numbered by element in the order of the structure's list, and are given only where an element's atoms differ by 0.05 e or more.", "A Bader charge is not an oxidation state: in a salt it's usually smaller, and in an alloy it also counts how the atoms share the space.", "Our own script averages the atoms' charges, and gives any maximum of the density on a bond between two like atoms of a non-metal or metalloid to those atoms.", "The remaining notes are on the crystal's structure and ground state.", "The gap in r²SCAN is typically 20 to 30% too narrow, by our tests."], "values": {"mean_charges_e": {"K": 0.91, "H": 0.64, "B": 2.43, "O": -1.59}, "charges_of_unlike_sites_e": {"O1": -1.64, "O2": -1.64, "O3": -1.46, "O4": -1.63, "O5": -1.65, "O6": -1.63, "O7": -1.44, "O8": -1.63, "O9": -1.64}, "mean_basin_volumes_Å3": {"K": 21.0, "H": 2.1, "B": 1.4, "O": 16.3}}, "structure": {"cell": {"a": 7.675, "b": 9.053, "c": 12.274, "beta": 119.13}, "sites": [["K", "4e", 0.1518, 0.0763, 0.2654], ["H", "4e", 0.1932, 0.0899, 0.0268], ["H", "4e", 0.4486, 0.5782, 0.6444], ["B", "4e", 0.019, 0.7516, 0.036], ["B", "4e", 0.2588, 0.5635, 0.075], ["B", "4e", 0.2786, 0.7028, 0.2532], ["B", "4e", 0.38, 0.6491, 0.4726], ["B", "4e", 0.4545, 0.1576, 0.5719], ["O", "4e", 0.087, 0.7324, 0.6601], ["O", "4e", 0.0987, 0.6466, 0.9905], ["O", "4e", 0.1329, 0.167, 0.0532], ["O", "4e", 0.2507, 0.631, 0.3504], ["O", "4e", 0.3155, 0.0465, 0.5207], ["O", "4e", 0.3518, 0.5915, 0.1979], ["O", "4e", 0.3571, 0.5623, 0.5564], ["O", "4e", 0.4242, 0.6747, 0.805], ["O", "4e", 0.4685, 0.2467, 0.4842]], "relaxed_in": "r²SCAN", "starting_structure": "a calculated one from the Materials Project"}, "ground_state": {"method": "r²SCAN", "program": "our DFT code", "energy_above_hull_meV_per_atom": 0, "magnetic_order": "none"}, "notes_on_the_results": {"notes": ["The basins leave out 4% of the cell, where the density is under 0.001 electrons per bohr³."]}, "run_times": {"this_property": ["Our DFT code, r²SCAN single point with Bader charges (68 atoms, 60 k-points): 51 s on 16 vCPUs (AMD EPYC)."]}}